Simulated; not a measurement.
{"formula": "Zr6MnCu", "space_group": "I4/mmm", "property": "magnetic ordering temperature, exchange couplings and magnons", "method": {"name": "r²SCAN linear response, with a classical Monte Carlo", "program": "The DFT code and UppASD 6.0.2"}, "notes": ["The spins are turned slightly, with all the electrons free to relax, and the energy is mapped on E = −Σ J e·e over pairs of unit vectors, so a positive J favours parallel spins.", "The Curie–Weiss temperature is much rougher than an ordering temperature, and can have the wrong sign where couplings compete.", "A coupling's neighbours are the number of such pairs that an atom of its first site has, on average.", "An element's sites are numbered as they come in the structure.", "The remaining notes are on the crystal's structure and ground state.", "r²SCAN can give a metal moments that are too large, or that the real one lacks, and can choose the wrong order."], "values": {"curie_temperature_K": 284, "mean_field_temperature_K": 364, "curie_weiss_temperature_K": 364, "model_keeps_the_order": true, "magnon_bandwidth_meV": 126, "spin_wave_stiffness_meV_Å2": 504, "exchange_stiffness_pJ_per_m": 2.8, "mean_spins_with_what_they_induce_μB": {"Mn": 2.25}, "chief_couplings": [{"pair": "Mn–Mn", "distance_Å": 4.69, "neighbours": 4, "J_meV": 5.6}, {"pair": "Mn–Mn", "distance_Å": 6.63, "neighbours": 4, "J_meV": 13.1}, {"pair": "Mn–Mn", "distance_Å": 8.17, "neighbours": 8, "J_meV": 3.1}, {"pair": "Mn–Mn", "distance_Å": 9.37, "neighbours": 4, "J_meV": 0.9}, {"pair": "Mn–Mn", "distance_Å": 10.52, "neighbours": 16, "J_meV": -0.6}]}, "structure": {"cell": {"a": 4.685, "c": 14.938}, "sites": [["Zr", "4e", 0, 0, 0.2474], ["Zr", "8g", 0, 0.5, 0.1089], ["Mn", "2a", 0, 0, 0], ["Cu", "2b", 0, 0, 0.5]], "relaxed_in": "r²SCAN", "starting_structure": "a calculated one from the Alexandria database"}, "ground_state": {"method": "r²SCAN", "program": "dft", "energy_above_hull_meV_per_atom": 89, "magnetic_order": "ferromagnetic"}, "notes_on_the_results": {"notes": ["In this calculation it is a metal. The moment on Zr2 (0.23 μB) counts as induced, and not as a spin. Induced moments are by Hirshfeld's partitioning.", "All of one atom's couplings add up to: Mn +94.0 meV. The model fades them out between 12 and 24 Å, and each sum is of the faded ones, though the chief couplings are given whole.", "In the model this order is stable against every small turn, so no spiral, canting or other order lies lower.", "The magnons are from linear spin-wave theory without anisotropy. Their stiffness is the geometric mean of three principal values that run from 320 to 630 meV Å². The higher magnons would be broadened by the electrons' spin flips.", "The response is on a k-mesh of 576 points, with a smearing of 0.1 eV.", "A metal's distant couplings converge slowly. In our test on 142 metals of up to 16 atoms, by the force theorem, a k-mesh 1.5 times as fine, with the couplings faded out by 36 Å, changed the mean-field temperature by a median 1%. It changed those stiffnesses and magnon speeds that we would give as values by a median 3%, and one in ten by over 14%, and it reversed the order's stability against small turns in 9 of the metals."]}, "run_times": {"this_property": ["r²SCAN single point (8 atoms, 100 k-points, spin-polarised, light settings): 9 s on 4 vCPUs (AMD EPYC).", "r²SCAN single point with exchange couplings (8 atoms, 576 k-points, spin-polarised): 4.0 min on 8 vCPUs (Intel Xeon).", "UppASD, classical Heisenberg Monte Carlo temperature scan with the model's ground state and spin waves (1 spin and 181 couplings per cell, supercells of some thousands of spins): 4.2 min on 2 vCPUs (AMD EPYC).", "Together these used 41 vCPU-minutes."]}}